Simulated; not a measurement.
{"material": "amorphous Al₃₃Si₃₁Hf₂₄Mg₁₂ oxide", "nominal_atomic_percent": {"Al": 12.15, "Hf": 8.84, "Mg": 4.42, "O": 63.17, "Si": 11.42}, "how_its_cells_were_made": "The learned potential PET-MAD-S 1.6 cooled 6 melts of about 99 atoms (starting temperature 4100 to 4400 K) at 91 to 96 K/ps, with its pressure corrected to DFT's, to 45% of their starting temperature, and then to 300 K in a few ps. VASP, in r²SCAN+rVV10 without spin, then relaxed each glass's atoms and volume at 0 K. Springs kept the hot anions from pairing. So fast a quench leaves more disorder than a real glass has, and the composition may really crystallise or unmix.", "cell": "Number 2 of 6. One cell's values scatter about the glass's.", "atoms_in_the_cell": {"Al": 12, "Hf": 9, "Mg": 5, "O": 65, "Si": 12}, "structure": {"method": "A learned potential's quench, last relaxed in r²SCAN+rVV10 by our DFT code.", "cubic_cell_side_angstrom": 10.651, "positions_angstrom": {"Al": [[1.49, 6.57, 7.97], [2.64, 9.97, 3.83], [4.0, 9.15, 0.56], [10.32, 7.12, 2.27], [2.72, 4.71, 4.22], [10.5, 4.04, 3.39], [4.39, 0.87, 6.14], [7.34, 2.18, 7.51], [6.2, 5.59, 3.49], [8.36, 5.54, 1.19], [9.08, 3.26, 5.59], [10.21, 9.18, 4.15]], "Hf": [[4.48, 6.37, 6.71], [1.28, 9.96, 1.07], [1.9, 3.34, 6.56], [7.39, 5.23, 8.3], [3.05, 0.88, 9.27], [7.41, 2.68, 2.72], [7.92, 9.77, 1.99], [7.88, 8.32, 7.09], [5.51, 6.24, 0.53]], "Mg": [[5.25, 3.37, 5.57], [5.11, 0.44, 2.85], [5.11, 8.57, 4.38], [8.98, 10.45, 9.69], [10.04, 1.19, 2.8]], "O": [[0.47, 2.73, 2.14], [10.11, 10.27, 0.6], [2.54, 9.58, 10.22], [8.94, 10.54, 3.98], [6.11, 9.38, 2.65], [7.04, 6.41, 2.13], [8.71, 6.79, 8.46], [3.99, 8.31, 6.2], [0.38, 0.31, 7.95], [3.06, 3.14, 1.64], [1.25, 7.88, 1.76], [6.74, 3.23, 8.98], [0.86, 10.25, 3.18], [4.78, 4.86, 9.98], [3.6, 10.52, 7.46], [1.3, 3.72, 4.48], [5.45, 2.27, 2.07], [3.21, 6.65, 8.11], [4.92, 10.49, 10.28], [9.93, 5.39, 2.33], [5.38, 8.12, 10.32], [8.26, 1.56, 5.94], [5.2, 4.42, 7.47], [0.06, 7.32, 4.15], [4.1, 3.67, 3.91], [9.73, 4.96, 9.69], [10.48, 2.6, 9.27], [1.25, 4.67, 8.14], [3.8, 7.45, 1.32], [6.73, 4.06, 4.2], [5.34, 6.57, 4.66], [8.56, 7.04, 5.7], [3.06, 5.06, 5.91], [6.62, 9.46, 8.27], [5.07, 4.95, 2.08], [1.8, 1.33, 0.31], [7.13, 9.64, 5.65], [0.63, 7.06, 9.41], [9.77, 4.87, 4.97], [9.31, 8.52, 2.67], [10.51, 2.59, 6.61], [1.54, 8.71, 7.58], [8.08, 3.83, 6.96], [9.36, 7.01, 0.55], [5.82, 1.71, 6.73], [8.66, 1.25, 8.36], [9.27, 2.76, 3.84], [1.96, 9.97, 5.47], [6.63, 1.1, 4.03], [2.38, 5.79, 2.93], [1.38, 4.05, 0.05], [3.32, 10.2, 2.03], [4.33, 2.34, 9.35], [0.41, 6.56, 6.6], [7.47, 9.68, 0.02], [2.07, 2.13, 8.13], [7.23, 5.74, 10.29], [10.03, 9.31, 5.93], [7.97, 3.88, 1.39], [9.45, 9.09, 8.31], [4.24, 10.6, 4.57], [6.41, 6.78, 7.43], [8.25, 1.07, 1.82], [3.09, 8.24, 3.69], [3.45, 2.31, 5.92]], "Si": [[4.42, 3.48, 2.35], [2.64, 7.29, 2.47], [6.12, 9.48, 9.77], [5.15, 3.64, 8.98], [10.03, 6.44, 5.4], [0.07, 9.47, 7.37], [1.63, 2.8, 1.03], [10.2, 1.71, 7.97], [7.7, 0.36, 4.99], [2.79, 9.3, 6.66], [9.79, 6.63, 9.68], [0.43, 4.08, 9.41]]}}, "density": {"method": "The volume that VASP's r²SCAN+rVV10 gave after the learned potential's quench.", "known_error": "It was 4% from the measured density (root mean square) in 45 oxide glasses and dense films.", "g_per_cm3": 4.71}, "thermal_conductivity": {"method": "Calculated by the harmonic theory of Allen and Feldman, in r²SCAN+rVV10 without spin, by our plane-wave PAW DFT code. That relaxed the cell's atoms again at its volume, to 0.003 eV/Å, and found its force constants by perturbation theory, at 500 eV and Γ. They were interpolated to 4×4×4 wavevectors, with the long-ranged forces of the Born charges. A mode's diffusivity sums its couplings to the others by the heat flux, and we gave that sum's delta function a Gaussian's standard deviation of 1.3 meV, which is four spacings of the lower half of the modes. The modes have Bose–Einstein statistics, and the structure is frozen at every temperature. Anharmonicity, the long free paths of sound waves, any electrons' heat and a film's interfaces are left out.", "known_error": "It usually reads low, and it failed its check on films. For about 55 bulk oxide glasses at room temperature, it gave a median 0.8 of the measured value, and 0.65 to 1.1 for eight in ten. About a quarter of those were measured as diffusivities, which we multiplied by our own heat capacities. For 19 oxide and nitride films the median was 0.8 too, but that range was 0.5 to 1.6, and it predicted the changes between one laboratory's films no better than assuming none. In–Zn and In–Ga–Zn oxides read 0.45 to 0.75, and no oxide of Hf or Zr could be checked. Other temperatures are nearly unchecked, and the cold values can be much lower still, as Si₃N₄'s was at 100 K.", "cautions": ["Some of these results are doubtful; see the notes after them."], "at_300_k_w_per_m_k": 0.903, "along_x_y_and_z_at_300_k_w_per_m_k": [0.913, 0.911, 0.884], "by_temperature_w_per_m_k": {"100 K": 0.402, "150 K": 0.588, "200 K": 0.727, "250 K": 0.828, "300 K": 0.903, "400 K": 1.0, "500 K": 1.06, "600 K": 1.09}, "notes_on_the_results": {"cautions": ["In this cell, halving or doubling the Gaussian changes the value at 100 K by 10%."]}}, "dielectric_response": {"method": "Perturbation theory in r²SCAN+rVV10 by our DFT code, on a shifted 2×2×2 mesh, with the ions' part from the harmonic modes at Γ. One soft mode can dominate that part in a cell.", "known_error": "These weren't themselves checked against measurements. In 356 oxide cells both constants were a median 2% above those of a method in VASP, whose static constant erred by about 25% against measured oxides. That one was 1.6 to 1.8 times too high for five of nine films with much La or Zr, and only 0.4 to 0.6 of the four highest measured constants, those of Nb₂O₅, SrTa₂O₆, LaLuO₃ and a bismuth borate.", "electronic_dielectric_constant": 3.06, "static_dielectric_constant": 10.0, "mean_born_charges_e": {"Al": 2.9, "Hf": 4.6, "Mg": 2.11, "O": -1.95, "Si": 3.33}}, "run_times": ["r²SCAN+rVV10 relaxation, perturbation theory with a field and Allen–Feldman sums in our DFT code (103 atoms): 556 s on 16 vCPUs (AMD EPYC)."]}